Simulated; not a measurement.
{"formula": "C15H10MnO7", "space_group": "C2/c", "property": "band gap", "method": {"name": "HSE06, without phonons or spin–orbit coupling", "program": "dft", "known_error": "In our tests on eight chalcogenides of divalent manganese, HSE06 missed the measured gap by 0.3 eV on average, and was about 1 eV too narrow in the one oxide."}, "notes": ["Excitations within a partly filled d shell can absorb light far below this gap.", "Coordinates of k are in the reciprocal axes of the conventional cell.", "The remaining notes are on the crystal's structure and ground state.", "r²SCAN+rVV10 can choose the wrong magnetic order, or give one to a crystal that really has none."], "values": {"band_gap_eV": 2.59, "gap_type": "direct", "valence_top_at": "zone-boundary point k = (0.5, 0.5, 0)", "conduction_bottom_at": "zone-boundary point k = (0.5, 0.5, 0)", "least_direct_gap_eV": 2.59}, "structure": {"cell": {"a": 26.829, "b": 7.208, "c": 6.717, "beta": 96.64}, "sites": [["Mn", "4c", 0.25, 0.25, 0], ["H", "8f", 0.0491, 0.0572, 0.7514], ["H", "8f", 0.1054, 0.2835, 0.2119], ["H", "8f", 0.1387, 0.1335, 0.7361], ["H", "8f", 0.2048, 0.1032, 0.5702], ["H", "8f", 0.2351, 0.0913, 0.3893], ["C", "4e", 0, 0.3453, 0.25], ["C", "8f", 0.0272, 0.345, 0.7439], ["C", "8f", 0.0436, 0.47, 0.2364], ["C", "8f", 0.0611, 0.2002, 0.7432], ["C", "8f", 0.093, 0.426, 0.2209], ["C", "8f", 0.1113, 0.2441, 0.7319], ["C", "8f", 0.1273, 0.4279, 0.7169], ["C", "8f", 0.1806, 0.4686, 0.6944], ["O", "4e", 0, 0.1766, 0.25], ["O", "8f", 0.1928, 0.3683, 0.1559], ["O", "8f", 0.2119, 0.0194, 0.4634], ["O", "8f", 0.2122, 0.3336, 0.7139]], "relaxed_in": "r²SCAN+rVV10", "starting_structure": "a measured one from the Crystallography Open Database"}, "ground_state": {"method": "r²SCAN+rVV10", "program": "dft", "energy_above_hull_meV_per_atom": 168, "band_gap_eV": 1.15, "magnetic_order": "antiferromagnetic"}, "run_times": {"this_property": ["HSE06 single point with band energies (66 atoms, 15 k-points, bands at 6 k-points, spin-polarised): 2.5 min on 16 vCPUs (AMD EPYC)."]}}